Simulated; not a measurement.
{"formula": "Cs2AgBiBr6", "space_group": "Fm-3m", "property": "the electronic and static permittivities, Born charges and optical vibrations at Γ", "method": {"name": "the dielectric response, starting from the crystal as relaxed in HSE06+D3", "program": "our DFT code", "run_in": "HSE06+D3", "as_run": ["Our DFT code calculated the response to a field and the vibrations at Γ by perturbation theory in HSE06+D3, for the relaxed crystal. The force constants come from a coarser k-mesh than usual, and are corrected by the change that r²SCAN shows between the two."], "by_quantity": ["birefringence: HSE06+D3, of the electrons alone, at long wavelengths; in size", "refractive index: HSE06+D3, of the electrons alone, at long wavelengths"], "in_general": "Perturbation theory gives the electronic permittivity and, except in most magnets, the Born charges. Where it can't take the ground state's functional, another stands in. Harmonic vibrations give the ions' part. Against measurements, r²SCAN's electronic permittivity was typically 5% off (HSE06's 2%), at worst 31% high or 66% low, and the top frequency 3%. Across 120 crystals, r²SCAN's static permittivity was typically 4% off below 20, and 21% above. Our DFT code gives the electrons' response and force constants. A repeat uses VASP. Our own scripts take slopes where runs give only forces or Berry phases, impose symmetry and sum rules, find the modes, and apply Gonze and Lee's formulas."}, "notes": ["Our DFT code calculated the response to a field and the vibrations at Γ by perturbation theory in HSE06+D3, for the relaxed crystal. The force constants come from a coarser k-mesh than usual, and are corrected by the change that r²SCAN shows between the two."], "caution": "Some of these results are doubtful; see the notes after them.", "structure": {"cell": {"a": 11.197}, "sites": [["Cs", "8c", 0.25, 0.25, 0.25], ["Ag", "4a", 0, 0, 0], ["Bi", "4b", 0.5, 0.5, 0.5], ["Br", "24e", 0.2482, 0, 0]], "relaxed_in": "HSE06+D3", "starting_structure": "a calculated one from the Materials Project"}, "values": {"electronic_permittivity": 4.35, "static_permittivity": null, "refractive_index": 2.086, "birefringence": 0, "lowest_optical_vibration_at_Γ_in_cm⁻¹": -23, "highest_vibration_at_Γ_without_the_longitudinal_shift_in_cm⁻¹": 187, "highest_vibration_at_Γ_with_the_longitudinal_shift_in_cm⁻¹": 187}, "notes_on_the_results": {"notes": ["Electronic permittivity ε∞, with the ions held: 4.35. Well below the gap and above the vibrations, the mean gives a refractive index of 2.086.", "Born charges in e, as means over directions: Cs +1.34, Ag +1.83, Bi +4.79, Br −1.55 (principal values −3.15, −0.75 and −0.75).", "The static permittivity is too unsure to count as a result. A vibration at Γ is imaginary, at 23i cm⁻¹, so in HSE06+D3 the crystal would distort, unless zero-point motion or heat holds it. The ions' response holds only at a minimum. Moving the atoms along the vibration at 23i cm⁻¹ would lower the space group to I4/m, R-3 or C2/m, or further, depending on how its components are combined. As calculated, the static permittivity would be 12.1.", "Optical vibrations at Γ, without the longitudinal shift, in cm⁻¹: 23i (×3), 37 (×3), 38* (×3), 42 (×3), 51* (×3), 70 (×3), 102* (×3), 145 (×2), 149* (×3), 187. Those marked * are infrared-active. The lowest one's kinetic energy is 100% Br, and the highest one's 100% Br. With the field that a long polar wave brings, the highest frequency in any direction is 187 cm⁻¹."], "on_the_method": {"caveats": ["The static permittivity is too unsure to count as a result. A vibration at Γ is imaginary, at 23i cm⁻¹, so in HSE06+D3 the crystal would distort, unless zero-point motion or heat holds it."]}}, "run_times": {"this_calculation": ["Our DFT code, HSE06+D3 DFPT Γ-point phonons with their ground state (10 atoms, 3×3×3 k-mesh): 7.6 min on 32 vCPUs (Intel Xeon).", "Our DFT code, r²SCAN DFPT Γ-point phonons with their ground state (10 atoms, 3×3×3 k-mesh): 3.5 min on 4 vCPUs (Intel Xeon).", "Our DFT code, r²SCAN DFPT Γ-point phonons with their ground state (10 atoms, 4×4×4 k-mesh): 1.7 min on 16 vCPUs (Intel Xeon).", "Our DFT code, HSE06 single point (10 atoms, 16 k-points): 16 s on 16 vCPUs (AMD EPYC).", "Our DFT code, HSE06 DFPT permittivity and Born charges with their ground state (10 atoms, 16 k-points, 16-point k-mesh for the field's response in a reduced basis, 2×2×2 k-mesh for the exact exchange in that response): 10 min on 16 vCPUs (AMD EPYC).", "Together these used 7.6 vCPU-hours."]}}